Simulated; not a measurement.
{"formula": "NaNiF4", "space_group": "P2_1/c", "property": "effective masses", "method": {"name": "r²SCAN+U without spin–orbit coupling or phonons, as the bare bands' conductivity masses, averaged over each edge's carriers at 300 K", "program": "The DFT code and BoltzTraP2 26.3.1"}, "notes": ["A carrier's mass is the harmonic mean over directions.", "The distance to the next band is the least at one k-point, among the states within 0.1 eV of the edge.", "A density-of-states mass is that of one band with both spins which would hold as many carriers.", "The moments are held in their order, which a real crystal may have lost at 300 K. Another order, even of nearly the same energy, can halve or double a heavy mass.", "Values are capped at 50 mₑ. A heavier mass is only rough, and the interpolation's noise can make it far too light.", "These masses can depend strongly on the U, and with the same U two codes differed by a quarter in one of our tests. Real carriers in such a crystal may hop as small polarons, which are left out.", "Coordinates of k are in the reciprocal axes of the conventional cell.", "The remaining notes are on the crystal's structure and ground state.", "In our tests on five chlorides and bromides, the gap in r²SCAN with a U was up to 1.5 eV too narrow. We have tested no fluoride, whose gap may be several eV too narrow.", "r²SCAN+U can choose the wrong magnetic order, or give one to a crystal that really has none."], "caution": "Some of these results are doubtful; see the notes after them.", "structure": {"cell": {"a": 5.648, "b": 4.817, "c": 5.487, "beta": 106.75}, "sites": [["Na", "2a", 0, 0, 0], ["Ni", "2d", 0.5, 0, 0.5], ["F", "4e", 0.1934, 0.136, 0.4011], ["F", "4e", 0.3895, 0.7218, 0.6681]], "relaxed_in": "r²SCAN+U (U = 2.4 eV on Ni)", "starting_structure": "a calculated one, made by putting other elements into a structure from the Materials Project or the Crystallography Open Database and relaxing it with the learned potential PET-OMat"}, "values": {"electron_mass_mₑ": 9.6, "electron_masses_by_direction_mₑ": {"along c": 5.2, "along b": 9.2, "normal to the bc plane": "over 50"}, "electron_density_of_states_mass_mₑ": 15, "effective_density_of_conduction_states_at_300_K_per_cm3": 1.4e+21, "conduction_bottom_at": "near k = (0.24, 0.02, −0.29)", "distance_to_the_next_conduction_band_of_its_spin_eV": 0.0, "distance_to_the_conduction_bottom_of_the_other_spin_eV": 1.38, "hole_mass_mₑ": 4.9, "hole_masses_by_direction_mₑ": {"along c": 2.5, "along b": 5.0, "normal to the bc plane": "over 50"}, "hole_density_of_states_mass_mₑ": 4.8, "effective_density_of_valence_states_at_300_K_per_cm3": 2.6e+20, "valence_top_at": "Γ", "distance_to_the_next_valence_band_of_its_spin_eV": 0.46, "distance_to_the_valence_top_of_the_other_spin_eV": 0.35}, "ground_state": {"method": "r²SCAN+U", "program": "dft", "energy_above_hull_meV_per_atom": 14, "magnetic_order": "ferromagnetic", "kind_of_order_is_decided_in_this_method": false}, "notes_on_the_results": {"notes": ["Electrons, whose edge lies at a point near k = (0.24, 0.02, −0.29): 5.19 mₑ along c, 9.15 along b and 93 normal to the bc plane, with a harmonic mean of 9.59. Their density-of-states mass, that of one band with both spins which would hold as many carriers as all their valleys do, is 14.6 mₑ. At the edge's own wavevector, the next band of its spin lies 0.30 eV higher. Among the states within 0.1 eV of the edge, that vertical distance falls to zero. The other spin's edge lies about 1.38 eV higher.", "Holes, whose edge lies at Γ: 2.50 mₑ along c, 5.02 along b and 91 normal to the bc plane, with a harmonic mean of 4.92. Their density-of-states mass, that of one band with both spins which would hold as many carriers as all their valleys do, is 4.80 mₑ. At the edge's own wavevector, the next band of its spin lies 0.65 eV lower. Among the states within 0.1 eV of the edge, that vertical distance falls to about 0.46 eV. The other spin's edge lies about 0.35 eV lower.", "HSE06 puts the conduction bottom at zone-boundary point k = (0.5, 0, 0), so the electrons' masses may differ from these.", "The gap of these bands, 1.54 eV, is well under HSE06's, 3.24, but HSE06 can overstate the gaps of such compounds, so either may be the nearer.", "The remaining notes are on the crystal's structure and ground state.", "The magnetic order is undecided, since the lowest states are too close to rank with confidence."], "on_the_method": {"known_error": "We have no test on magnets or on bands as narrow as its electrons' and holes', whose masses depend strongly on the functional and the U, and whose real carriers often hop as small polarons."}}, "run_times": {"this_property": ["r²SCAN+U single point with band energies, 6 runs (12 atoms, 288 k-points, spin-polarised): from 9 s (bands at 116 k-points) to 25 s (bands at 172 k-points) on 16 vCPUs, summing to 91 s.", "BoltzTraP2, band interpolation and Boltzmann transport (12 atoms, 6 bands, 545 irreducible k-points): 10 s on 4 vCPUs (Intel Xeon).", "Together these used 25 vCPU-minutes."]}}